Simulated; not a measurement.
{"formula": "NbMoZn4", "space_group": "F-43m", "property": "Bader charges", "method": {"name": "r²SCAN, with Bader's analysis of the density", "program": "our DFT code", "known_error": "In our tests on over 100 crystals, our DFT code's and VASP's mean charges of an element differed by 0.01 e in the median, and by about 0.3 e at most, in perchlorates, where our DFT code's match a calculation with all the electrons."}, "notes": ["A Bader charge is not an oxidation state: in a salt it's usually smaller, and in an alloy it also counts how the atoms share the space.", "Our own script averages the atoms' charges, and gives any maximum of the density on a bond between two like atoms of a non-metal or metalloid to those atoms.", "Electrons between the atoms, as in an electride, count as an atom's unless the density has a maximum there."], "structure": {"cell": {"a": 6.98}, "sites": [["Nb", "4a", 0, 0, 0], ["Mo", "4c", 0.25, 0.25, 0.25], ["Zn", "16e", 0.6246, 0.6246, 0.6246]], "relaxed_in": "r²SCAN", "starting_structure": "a calculated one from the Alexandria database"}, "values": {"mean_charges_e": {"Nb": 0.9, "Mo": 0.06, "Zn": -0.24}, "mean_basin_volumes_Å3": {"Nb": 15.5, "Mo": 17.9, "Zn": 12.9}}, "ground_state": {"method": "r²SCAN", "program": "our DFT code", "energy_above_hull_meV_per_atom": 0, "magnetic_order": "none"}, "run_times": {"this_property": ["Our DFT code, r²SCAN single point with Bader charges (6 atoms, 1,024 k-points): 13 s on 4 vCPUs (AMD EPYC)."]}}